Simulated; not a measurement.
{"fragment": "Al(CH3)2F", "formula": "AlC2H6F", "covered_by": "F*, 14 in the cell, or 13.0 a nm²", "face": "RuAl(100)", "about": "Part of a network of reactions for the thermal atomic layer deposition of RuAl on itself. The slab was cut from the crystal at rev-vdW-DF2's lattice (a = 2.993 Å), and is 8.8 Å thick, with its lowest 57% of atoms held and Al outermost. In rev-vdW-DF2 it had the lowest surface energy of 8 endings of 5 low-index faces that aren't polar, each in its smallest cell, at chemical potentials midway between those of the film's equilibria with its two neighbouring solids. In rev-vdW-DF2's tests of this slab with Cl, CO and an adatom, a finer k-mesh than the energies' moved an energy of adsorption by up to 0.02 eV (0.9%), a wider cell (where the site was the same) by 0.02 eV (0.9%), and more held layers by 0.02 eV (1.2%), where the percentages are of those energies' mean size.", "method": "Plane-wave PAW DFT in our DFT code. rev-vdW-DF2 made the structures and vibrations, from starts that learned potentials proposed, and r²SCAN+rVV10, optB88-vdW and RPBE are single points on those structures. optB88-vdW is close kin to rev-vdW-DF2, so their agreement shows little. RPBE has no dispersion, so it binds large fragments too weakly, to the slab and to each other. A star marks what is adsorbed. Energies are electronic, with no zero-point energy unless they say so. PET-MAD ran with D3 dispersion. The slab is Al48Ru36, with its lowest 48 atoms held, in a cell of 1.07 nm² by 27.5 Å, with a dipole correction. Its k-mesh is 2×2 shifted for structures and 3×3 for energies, which are extrapolated from a Gaussian smearing of 0.2 eV. Each energy had a search for lower electronic states. rev-vdW-DF2's also tested for a magnet, and the other methods have spin only where it found one. In a bond or a structure the slab's atoms are marked (s) and the layer's (l), and z is from the slab's highest atom under the layer alone. Atoms count as bonded within 1.22 times the sum of their covalent radii plus 0.1 Å, and hollows of different stacking aren't told apart. Wavenumbers are with the slab held still, so by the reduced mass the stretch of a bond to one of its atoms is too low, by up to about half where that atom is much the lighter. The layer is held still too, so the stretch of a heavy atom's bond to one of its light atoms can be several times too low. The layer's copies are spectators, and whatever the equation names is added to them. Every structure has that same count, which stay whole on the slab but are arranged anew, and its energy is taken against the layer alone, as its own search arranged it, which needn't be the lowest way. What is added can squeeze the spectators into the rest of a small cell, which can cost more than on a wide face at this coverage. Only a metal atom that is added, bare or in a complex, may bond to spectators, and not if one of its ligands is their like. Any other bond to one counts as another species, and so as another step. Whether such a layer would form, or last at a process's temperature, isn't tested here.", "the_layer_alone_in_rev-vdW-DF2": {"copies_by_their_bonds": {"F to 2 Al": 10, "F to 1 Al": 4}, "it_rebuilds_the_face": "It moves atoms of the slab by up to about 1.0 Å."}, "known_errors": ["Against 9 binding energies of H, O and small molecules on Ru, Rh and Ir, derived from measurements, the mean absolute error was 0.33 eV (29% of the mean size) in rev-vdW-DF2, 0.49 (43%) in r²SCAN+rVV10, 0.33 (29%) in optB88-vdW and 0.29 (25%) in RPBE. In rev-vdW-DF2, all of them were too strong. RPBE's error is mostly that of NH₃ and two alkanes, which it binds too weakly or not at all. In rev-vdW-DF2, 7 differences between them of over 0.2 eV (0.61 on average) were 25% off, and 100% had the right sign. So rev-vdW-DF2 missed our pass mark (0.2 eV and 25%, with differences under 50% off and 85% right in sign). Trends between faces are barely tested. No measured case had a halogen, a precursor or a large ligand, or was on Mo or a compound.", "In all 26 whole reactions that were checked against tabulated enthalpies (of metal halides, carbonyls and RuO₄), all four methods put the way from the gaseous precursor to the film too far uphill, by a mean 1.6 to 1.9 eV a molecule (47% to 57% of the mean size). Their spread doesn't show this error, and how it's shared among the steps is unknown.", "That check is of clean faces. Among spectators only two values were checked, water's binding among O on Ru and CO's barrier to burning among O on Rh (with 0.44 of a layer, against the measured 0.5), and the mean absolute error was 0.18 eV (20% of the mean size) in rev-vdW-DF2, 0.33 (37%) in r²SCAN+rVV10, 0.18 (21%) in optB88-vdW and 0.27 (30%) in RPBE. These are too few for a pass.", "A lower arrangement may exist. A fragment that is no step's reactant has seldom had such a start.", "Of 161 random states and tops on covered faces, a search twice as long from another seed found one lower by over 0.1 eV for 29 (18%), by 1.12 eV at most, and only a higher one for 25. It found one for 1 of the 2 that had none.", "In 14 random cases with no spin in the narrower cells, VASP's r²SCAN+rVV10 gave the saddles' heights over their two ends within 0.008 eV of this program's on average (1.0% of their mean size), and 0.04 eV at worst."], "search": "The learned potential PET-MAD relaxed 68 starts, and then 32 changes to the lowest. Some were set aside, as it bonded to a spectator (49 starts); one of the slab's atoms left its site (1 start). Another learned potential relaxed the lowest again. DFT relaxed 5 of the proposed structures.", "reaction": "Al(CH3)2F(g) → Al(CH3)2F*", "its_energy_eV": {"clean": {"rev-vdW-DF2": -1.9, "r²SCAN+rVV10": -2.18, "optB88-vdW": -1.93, "RPBE": -1.1}}, "in_rev-vdW-DF2": {"bonded": "Al to 4 Al and 1 Ru; C to 1 Al; F to 1 Al", "bonded_on_the_clean_face": "Al to 4 Al and 1 Ru; C to 1 Al; F to 1 Al", "bonds_to_the_slab_Å": {"Al1–Al(s)": [2.7, 2.85, 2.93, 3.1], "Al1–Ru(s)": [2.79], "C2–Al(s)": [2.33], "F10–Al(s)": [1.89]}, "own_bonds_Å": {"Al1–C2": 2.04, "Al1–C6": 1.96, "Al1–F10": 1.76}, "bader_charge_e": -0.13, "bader_charges_e": {"Al1": 2.18, "C2": -0.89, "C6": -0.71, "F10": -0.92}, "work_function_eV": {"the_layer_alone": 6.66, "with_it": 5.56}, "to_the_nearest_spectators_Å": ["H3–F(l) 2.34", "F10–F(l) 2.38", "H8–F(l) 2.39"], "structure_Å": "Al1 0.00 0.00 1.13; C2 -0.72 1.82 1.70; H3 -1.04 2.83 1.42; H4 0.04 1.99 2.47; H5 -1.63 1.38 2.15; C6 -0.61 -1.25 2.51; H7 -0.19 -0.82 3.44; H8 -0.23 -2.27 2.42; H9 -1.71 -1.29 2.61; F10 1.74 0.13 1.35; Ru(s) 0.25 -0.17 -1.64; Al(s) -0.12 2.12 -0.54; Al(s) 2.50 0.30 -0.38; Al(s) -2.03 -0.72 -0.73; Al(s) 0.64 -2.45 -0.67; F(l) -2.11 4.74 0.57; F(l) 3.82 -0.67 0.50; F(l) -0.30 -3.66 0.47"}, "doubts": ["Some of these results are doubtful; see the notes after them."], "notes_on_the_results": {"doubts": ["In rev-vdW-DF2 3 of 5 starts of Al(CH3)2F* didn't stay as they were. The lowest of those bonded to a spectator, or changed or pushed off one, 1.26 eV below the given state, which may be short-lived."]}, "run_times": ["a search for a fragment's layers with the learned potential PET-MAD (109 atoms): 2,915 s on 16 vCPUs (AMD EPYC).", "anneals by molecular dynamics, and relaxations with a learned potential, and not DFT (98 atoms): 119 s on one shared H100.", "relaxations with a learned potential, and not DFT, 2 runs (98 to 108 atoms): 1 to 2 s each on one shared H100.", "rev-vdW-DF2 relaxation of a slab in our DFT code, 10 runs (98 to 108 atoms): 54 to 1,582 s each on 16 vCPUs (AMD EPYC, Intel Xeon).", "rev-vdW-DF2 single point on a slab in our DFT code, with a search for lower electronic states, 4 runs (98 to 108 atoms): 65 to 441 s each on 16 vCPUs (AMD EPYC, Intel Xeon).", "a search for a fragment's poses with the learned potential PET-MAD (94 atoms): 449 s on 16 vCPUs (AMD EPYC).", "a search for a fragment's poses among spectators with the learned potential PET-MAD (108 atoms): 449 s on 16 vCPUs (Intel Xeon).", "r²SCAN+rVV10 single point on a slab in our DFT code, with a search for lower electronic states, 2 runs (98 to 108 atoms): 108 to 177 s each on 16 vCPUs (AMD EPYC).", "optB88-vdW single point on a slab in our DFT code, with a search for lower electronic states, 2 runs (98 to 108 atoms): 43 to 55 s each on 16 vCPUs (AMD EPYC).", "RPBE single point on a slab in our DFT code, with a search for lower electronic states, 2 runs (98 to 108 atoms): 24 to 52 s each on 16 vCPUs (AMD EPYC, Intel Xeon).", "rev-vdW-DF2 force constants of an adsorbate by finite differences in our DFT code, 2 runs (108 atoms): 491 to 496 s each on 16 vCPUs (AMD EPYC)."]}